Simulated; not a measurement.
{"formula": "TaSbF10", "space_group": "P-1", "property": "large polarons", "method": {"name": "r²SCAN+rVV10, by Fröhlich's model and Feynman's solution of it, from the band masses, the Born charges and the vibrations at Γ, with the response to a field in r²SCAN", "program": "dft", "known_error": "In our tests on six simple semiconductors and halides, the electrons' coupling lay within 20% of the value that follows from measurements in five (listed by Devreese, arXiv:cond-mat/0004497) and was half of it in CuCl (whose measured phonon we took from memory), and holes, edges of d or f bands and compounds of Pb, Bi or Po weren't tested."}, "notes": ["Spin–orbit coupling is left out. Where an edge is made of the levels of Ta or Sb, other than s levels, it can change that carrier's mass severalfold, and the other values change with the mass.", "Masses are in electron masses, at the polar phonons' energy from each band edge, and α is the Fröhlich coupling. The model leaves out short-range forces, which can trap a carrier whatever its α.", "Here k is in the reciprocal vectors of the cell that is given.", "The remaining notes are on the crystal's structure and ground state.", "The gap of a halide in r²SCAN+rVV10 is typically 25 to 35% too narrow, by our tests."], "caution": "The crystal's structure or ground state is in some doubt; see the notes after the results.", "structure": {"cell": {"a": 5.563, "b": 7.283, "c": 9.018, "alpha": 86.27, "beta": 72.08, "gamma": 79.37}, "sites": [["Ta", "2i", 0.1703, 0.3708, 0.2168], ["Sb", "2i", 0.4792, 0.2258, 0.6756], ["F", "2i", 0.0158, 0.7821, 0.8334], ["F", "2i", 0.0785, 0.3318, 0.4304], ["F", "2i", 0.2181, 0.5311, 0.0445], ["F", "2i", 0.1726, 0.4281, 0.7135], ["F", "2i", 0.2182, 0.9443, 0.3483], ["F", "2i", 0.283, 0.0619, 0.6421], ["F", "2i", 0.3485, 0.5751, 0.2842], ["F", "2i", 0.3743, 0.1916, 0.8914], ["F", "2i", 0.4326, 0.6917, 0.5305], ["F", "2i", 0.4838, 0.2207, 0.166]], "relaxed_in": "r²SCAN+rVV10", "starting_structure": "a guess, made by putting other elements into another crystal's structure, and relaxing or resizing it with learned potentials"}, "values": {"electron_frohlich_coupling": 6.0, "electron_polaron_binding_meV": null, "electron_polaron_mass_m_e": null, "hole_frohlich_coupling": 17.6, "hole_polaron_binding_meV": null, "hole_polaron_mass_m_e": null, "mean_longitudinal_polar_phonon_meV": 40}, "ground_state": {"method": "r²SCAN+rVV10", "program": "dft", "energy_above_hull_meV_per_atom": 2, "magnetic_order": "none"}, "notes_on_the_results": {"notes": ["ε∞ is 2.13 and ε₀ is 5.33, and 1/ε∞ − 1/ε₀, as a mean over directions, is 0.276. The longitudinal polar modes that screen most lie between 18 and 92 meV. One mean stands for them only roughly.", "Electrons, at Γ: the conductivity mass is 1.3, and α uses ⟨√m⟩² = 1.3. Summed over the polar modes, α is 6.00, and with a mean phonon of 40 meV the length √(ħ/2mω) is 8.5 Å. The polaron is bound by 271 meV, and its mass is 9.4. The polaron's binding and mass count as no value, since so strongly coupled a carrier may well trap itself and hop, which a large polaron's model doesn't describe.", "Holes, at the zone-boundary point k = (0, 0, 0.5): the conductivity mass is 12, and α uses ⟨√m⟩² = 12. Summed over the polar modes, α is 17.59, and with a mean phonon of 40 meV the length √(ħ/2mω) is 2.9 Å. The polaron is bound by 1430 meV, and its mass is 33000. With the band's anisotropy, the coupling adds to the polaron's mass, to first order, as α = 23.36 would in a round band. By direction and band, the masses run from about 4.8 to 120 or more, so one mass stands for them only roughly. The polaron's binding and mass count as no value, since so strongly coupled a carrier may well trap itself and hop, which a large polaron's model doesn't describe. Many carriers would lie further from the edge than the band was followed, so the conductivity mass and the polaron's mass are rough.", "Each band within 0.12 eV of an edge is calculated out to 0.4 Å⁻¹ from it, and interpolated smoothly between the calculated directions. The conductivity mass is from the carriers' mean squared speed in those bands, by Boltzmann's weights. Their kT is set to two fifths of the phonons' energy, so that a parabolic band's current would be carried at that energy.", "For the coupling and the range of masses, a band is taken as a parabola in each direction, which understates α and the polaron's mass where it flattens further out. Where it doesn't reach the phonons' energy, the parabola is fitted where it comes nearest to that, and is rough. In the coupling, a split-off band counts by its Boltzmann factor at 300 K, or is left out if it's over 0.04 eV away and flat in some direction. A polaron's mass is the conductivity mass times the factor that Feynman's whole solution gives for the ellipsoid that best fits its band.", "The remaining notes are on the crystal's structure and ground state.", "The crystal's relaxation moved far from the starting structure."]}, "run_times": {"this_property": ["r²SCAN+rVV10 finite-difference Γ-point phonons with their ground state (24 atoms, 32 k-points): 3.5 min on 16 vCPUs (AMD EPYC).", "r²SCAN DFPT permittivity and Born charges with their ground state (24 atoms, 32 k-points, further k-points of its own for the field's response): 20 s on 16 vCPUs (AMD EPYC).", "r²SCAN+rVV10 single point with band energies, 5 runs (24 atoms, 32 k-points): from 5 s (bands at 8 k-points) to 65 s (bands at 189 k-points) on 16 vCPUs, summing to 1.7 min.", "Together these used 89 vCPU-minutes."]}}